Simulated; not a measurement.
{"material": "amorphous Zr₀.₆Hf₀.₄O₂ on Si", "family": "amorphous insulators on silicon, germanium and other cubic channels", "design": {"channel": "Si", "host": "Zr", "guest": "Hf", "share": 0.4, "nitrogen": 0}, "what": "one periodic stack of amorphous Zr₀.₆Hf₀.₄O₂ and Si(001), with two interfaces", "formula": "Hf14Zr21O86Si88", "method": "A stack is periodic, with two abrupt interfaces on Si(001), and has no native oxide, interlayer, hydrogen or fixed charge. The insulator has just enough extra anions to take the electrons of the faces' cut bonds. The insulator was melted and quenched between the faces by the learned potential PET-MAD, with every mass set to 25 u, under restraints that keep the channel whole, its back bonds free of anions, the anions apart and the film unpolarised. Then r²SCAN relaxed it for up to about eight steps at one k-point, with the channel's inner planes held, and lined up the two sides by the potentials at their atoms. The insulator's edges are medians over 6 cells of the glass alone, which PET-MAD quenched and r²SCAN relaxed. They are from PBE0 with 1/ε∞ of exact exchange, in one snapshot of PET-MAD's zero-point and 300 K vibrations. The channel's edges are HSE06's at r²SCAN's lattice, with the valence edge raised as spin–orbit coupling raises r²SCAN's. The code is our DFT code, but for the channel's lattice and spin–orbit shift and the glass's ε∞, which are VASP's.", "check_against_measurements": {"summary": "This method failed its check, against internal photoemission from one group on 12 channels and photoemission from seven groups on silicon. Between channels, a change in the insulator's conduction edge over the channel's valence edge was 0.68 eV off (root mean square), where 0.5 was allowed and predicting no change gives 0.70. A change of insulator was 0.69 eV off for electrons, against 0.64, and 0.87 for holes, against 0.92. Without silica, both were about twice as far off as predicting no change. Against internal photoemission, the conduction edges of insulators other than silica lay 0.5 eV too low on silicon, on average, and 0.5 eV too high on germanium. Barriers for holes were 0.7 eV too high on average, and Al₂O₃'s and HfO₂'s on silicon 0.9 to 2.3 eV too high. Nine of the alloy channels weren't compared, SiGe among them. The channel's gap, which the barrier for electrons subtracts, is unchecked, as are the density, the permittivity and the bonds.", "properties": {}}, "caveats": ["The potential feels no long-range field, and it sets where the ions near the interface end up, and so the interface's dipole. Melting eight pairs again in r²SCAN moved their mean barriers by up to 0.7 eV, and the standard errors leave that out.", "A stack has a gap if r²SCAN gives it over 0.3 eV at its one k-point. The others are averaged in, and the mean is unsound if they are the majority.", "By our own rule, a cell is partly crystallised if its cations' strongest Bragg peak is over half a perfect crystal's. Glassy ones have 0.15 to 0.4 of it, and some lie between.", "The hybrid's gaps of these glasses can miss those of real films by about 2 eV either way. Silica's is 9.9 eV against a measured 8.9 (Afanas'ev and Stesmans, 2000)."], "why_null": "On silicon, melts by this potential put the conduction edges of Al₂O₃, AlN and ZrO₂ 0.9 to 1.7 eV below those from internal photoemission, so such melts' barriers are left null where the cations are mostly Al or mostly Zr.", "against_photoemission": "This very pair wasn't compared. In the check's ZrO₂ on Si, the insulator's conduction edge over the channel's valence edge is 0.57 eV below the median of 3 series of measurements (whose values span 1.0 eV), and the barrier for holes is 0.30 eV above the median of 3 series of measurements (whose values span 0.6 eV). This design may miss by another amount.", "this_stack": {"electron_barrier_ev": null, "hole_barrier_ev": null, "r2scan_gap_at_one_k_point_ev": 1.181}, "mean_of_all_stacks": {"electron_barrier_ev": null, "hole_barrier_ev": null, "percent_with_a_gap": 100.0}, "partly_crystallised": false, "strongest_bragg_peak_of_the_cations": 0.278, "mean_atom_of_the_channel_faces": {"bonds_to_insulator_anions": 2.062, "bonds_to_insulator_cations": 0.0, "bonds_along_the_face": 0.0, "share_with_under_four_bonds": 0.0}, "largest_force_left_ev_angstrom": 0.09, "quench_ps": 13.8, "structure_from_learned_potential": {"lattice_angstrom": [[10.88, 0.0, 0.0], [0.0, 10.88, 0.0], [0.0, 0.0, 29.478]], "sites_fractional": [["Si", 0.9689, 0.9692, 0.4591], ["Si", 0.2807, 0.2703, 0.4649], ["Si", 0.0116, 0.5304, 0.4653], ["Si", 0.2347, 0.7191, 0.4625], ["Si", 0.5154, 0.026, 0.4579], ["Si", 0.7365, 0.219, 0.4674], ["Si", 0.4821, 0.4877, 0.4631], ["Si", 0.7441, 0.7811, 0.462], ["Si", 0.1215, 0.3756, 0.4219], ["Si", 0.3737, 0.1321, 0.4139], ["Si", 0.1254, 0.8678, 0.4183], ["Si", 0.3718, 0.6183, 0.4135], ["Si", 0.6335, 0.3756, 0.4218], ["Si", 0.8709, 0.1205, 0.4148], ["Si", 0.6176, 0.8826, 0.4113], ["Si", 0.8675, 0.6336, 0.4188], ["Si", 0.0006, 0.2511, 0.3719], ["Si", 0.2479, 0.9985, 0.371], ["Si", 0.9979, 0.7496, 0.37], ["Si", 0.2443, 0.493, 0.3696], ["Si", 0.5059, 0.2557, 0.3705], ["Si", 0.7488, 0.0013, 0.3669], ["Si", 0.4957, 0.7482, 0.3688], ["Si", 0.7513, 0.5003, 0.372], ["Si", 0.125, 0.125, 0.3229], ["Si", 0.375, 0.375, 0.3229], ["Si", 0.125, 0.625, 0.3229], ["Si", 0.375, 0.875, 0.3229], ["Si", 0.625, 0.125, 0.3229], ["Si", 0.875, 0.375, 0.3229], ["Si", 0.625, 0.625, 0.3229], ["Si", 0.875, 0.875, 0.3229], ["Si", 0.0, 0.0, 0.2768], ["Si", 0.25, 0.25, 0.2768], ["Si", 0.0, 0.5, 0.2768], ["Si", 0.25, 0.75, 0.2768], ["Si", 0.5, 0.0, 0.2768], ["Si", 0.75, 0.25, 0.2768], ["Si", 0.5, 0.5, 0.2768], ["Si", 0.75, 0.75, 0.2768], ["Si", 0.125, 0.375, 0.2307], ["Si", 0.375, 0.125, 0.2307], ["Si", 0.125, 0.875, 0.2307], ["Si", 0.375, 0.625, 0.2307], ["Si", 0.625, 0.375, 0.2307], ["Si", 0.875, 0.125, 0.2307], ["Si", 0.625, 0.875, 0.2307], ["Si", 0.875, 0.625, 0.2307], ["Si", 0.0, 0.25, 0.1845], ["Si", 0.25, 0.0, 0.1845], ["Si", 0.0, 0.75, 0.1845], ["Si", 0.25, 0.5, 0.1845], ["Si", 0.5, 0.25, 0.1845], ["Si", 0.75, 0.0, 0.1845], ["Si", 0.5, 0.75, 0.1845], ["Si", 0.75, 0.5, 0.1845], ["Si", 0.125, 0.125, 0.1384], ["Si", 0.375, 0.375, 0.1384], ["Si", 0.125, 0.625, 0.1384], ["Si", 0.375, 0.875, 0.1384], ["Si", 0.625, 0.125, 0.1384], ["Si", 0.875, 0.375, 0.1384], ["Si", 0.625, 0.625, 0.1384], ["Si", 0.875, 0.875, 0.1384], ["Si", 0.0019, 0.9983, 0.093], ["Si", 0.2524, 0.248, 0.0901], ["Si", 0.0024, 0.4951, 0.0915], ["Si", 0.2563, 0.7458, 0.0933], ["Si", 0.5018, 0.9978, 0.0907], ["Si", 0.7482, 0.2536, 0.0941], ["Si", 0.5001, 0.4973, 0.0908], ["Si", 0.7525, 0.75, 0.0916], ["Si", 0.1251, 0.3697, 0.0433], ["Si", 0.3755, 0.1202, 0.0426], ["Si", 0.1315, 0.8716, 0.0495], ["Si", 0.377, 0.6236, 0.0441], ["Si", 0.6282, 0.3719, 0.0448], ["Si", 0.8763, 0.1307, 0.0512], ["Si", 0.632, 0.8751, 0.0438], ["Si", 0.8807, 0.625, 0.0465], ["Si", 0.0016, 0.2325, 0.9995], ["Si", 0.2687, 0.9675, 0.9994], ["Si", 0.0273, 0.7336, 0.0029], ["Si", 0.2252, 0.5217, 0.9996], ["Si", 0.5307, 0.2185, 0.0002], ["Si", 0.7474, 0.0245, 0.0026], ["Si", 0.504, 0.7509, 0.9982], ["Si", 0.7355, 0.5223, 0.0019], ["O", 0.893, 0.521, 0.6208], ["O", 0.4279, 0.3427, 0.7659], ["O", 0.3652, 0.5884, 0.7364], ["Zr", 0.81, 0.2936, 0.7374], ["O", 0.9694, 0.3939, 0.854], ["O", 0.8566, 0.457, 0.7734], ["O", 0.6182, 0.126, 0.4778], ["Zr", 0.0215, 0.9799, 0.931], ["O", 0.6334, 0.1144, 0.9854], ["Zr", 0.4889, 0.0842, 0.5645], ["O", 0.3031, 0.8968, 0.846], ["O", 0.8181, 0.9981, 0.9532], ["Hf", 0.9609, 0.0468, 0.8199], ["Hf", 0.1958, 0.2755, 0.5741], ["O", 0.2785, 0.4661, 0.9524], ["O", 0.0286, 0.8915, 0.8664], ["O", 0.1007, 0.4492, 0.5743], ["Hf", 0.693, 1.0, 0.8975], ["O", 0.3301, 0.1258, 0.6021], ["Zr", 0.1423, 0.3952, 0.7008], ["O", 0.6117, 0.4955, 0.7442], ["O", 0.6603, 0.9335, 0.6692], ["O", 0.0996, 0.7317, 0.5925], ["Hf", 0.3698, 0.8639, 0.9134], ["O", 0.4458, 0.8332, 0.7599], ["Zr", 0.5183, 0.3789, 0.7025], ["O", 0.5106, 0.8937, 0.5847], ["O", 0.9903, 0.8164, 0.9592], ["O", 0.9287, 0.4844, 0.5076], ["O", 0.2238, 0.9677, 0.9438], ["O", 0.5247, 0.4892, 0.6459], ["Zr", 0.9712, 0.1429, 0.6635], ["O", 0.2485, 0.7281, 0.8997], ["Hf", 0.9896, 0.8479, 0.624], ["O", 0.7969, 0.9682, 0.841], ["O", 0.4812, 0.274, 0.9526], ["O", 0.3225, 0.4105, 0.5834], ["O", 0.8526, 0.9105, 0.578], ["O", 0.3819, 0.8678, 0.9881], ["O", 0.7198, 0.723, 0.782], ["O", 0.2629, 0.2101, 0.5147], ["O", 0.7222, 0.1799, 0.8911], ["O", 0.8897, 0.1765, 0.7817], ["O", 0.78, 0.1557, 0.6863], ["O", 0.1339, 0.0304, 0.7883], ["O", 0.5029, 0.5868, 0.8113], ["Zr", 0.7767, 0.8399, 0.7179], ["Hf", 0.8323, 0.778, 0.8345], ["O", 0.7708, 0.5, 0.9483], ["O", 0.8333, 0.7614, 0.6481], ["O", 0.8021, 0.2296, 0.5172], ["Zr", 0.5946, 0.0676, 0.7122], ["O", 0.7143, 0.3843, 0.6777], ["Hf", 0.0753, 0.9308, 0.7332], ["O", 0.6256, 0.2314, 0.75], ["O", 0.5309, 0.2687, 0.5733], ["O", 0.9289, 0.2994, 0.9582], ["O", 0.9888, 0.6731, 0.8265], ["O", 0.6418, 0.6851, 0.5946], ["O", 0.3261, 0.7602, 0.5032], ["O", 0.0258, 0.2442, 0.5518], ["Hf", 0.6909, 0.8663, 0.6074], ["Zr", 0.2019, 0.6743, 0.7158], ["O", 0.6557, 0.696, 0.6973], ["O", 0.65, 0.7661, 0.5046], ["Zr", 0.3022, 0.1538, 0.6696], ["O", 0.7372, 0.8068, 0.8963], ["O", 0.1241, 0.8126, 0.6804], ["O", 0.9739, 0.1276, 0.8832], ["O", 0.127, 0.623, 0.4818], ["Hf", 0.2094, 0.586, 0.5947], ["O", 0.1214, 0.6245, 0.9869], ["Zr", 0.4972, 0.4626, 0.578], ["O", 0.0252, 0.0351, 0.6097], ["Zr", 0.4841, 0.752, 0.5389], ["O", 0.3866, 0.6388, 0.582], ["O", 0.9291, 0.9554, 0.6876], ["O", 0.5358, 0.5237, 0.9019], ["O", 0.3904, 0.3494, 0.8504], ["O", 0.2019, 0.5815, 0.8233], ["O", 0.687, 0.9623, 0.7531], ["Hf", 0.5238, 0.25, 0.811], ["O", 0.2045, 0.548, 0.661], ["O", 0.8577, 0.8746, 0.4747], ["O", 0.5158, 0.5486, 0.513], ["O", 0.9773, 0.3059, 0.7036], ["O", 0.0678, 0.5681, 0.7331], ["Zr", 0.6817, 0.2558, 0.622], ["O", 0.6668, 0.3505, 0.8326], ["Zr", 0.414, 0.4044, 0.9152], ["Zr", 0.8702, 0.2868, 0.8952], ["O", 0.5161, 0.9717, 0.8988], ["O", 0.1392, 0.2578, 0.6425], ["O", 0.065, 0.1092, 0.9781], ["O", 0.8672, 0.2337, 0.6098], ["O", 0.4603, 0.9804, 0.5068], ["O", 0.4659, 0.0806, 0.8083], ["Zr", 0.3448, 0.4845, 0.7991], ["O", 0.7663, 0.6052, 0.8595], ["O", 0.1916, 0.8044, 0.768], ["O", 0.9269, 0.8825, 0.7731], ["O", 0.5289, 0.2096, 0.6652], ["O", 0.1398, 0.0795, 0.6973], ["Zr", 0.6967, 0.5126, 0.8072], ["O", 0.7011, 0.4265, 0.5876], ["O", 0.3821, 0.3797, 0.475], ["O", 0.6339, 0.6363, 0.9922], ["O", 0.0111, 0.0303, 0.5064], ["O", 0.1734, 0.3921, 0.7699], ["O", 0.5064, 0.7464, 0.9405], ["Hf", 0.0299, 0.4969, 0.8031], ["Zr", 0.9136, 0.4042, 0.5685], ["Zr", 0.3421, 0.9664, 0.7847], ["O", 0.3204, 0.3267, 0.6912], ["Hf", 0.1608, 0.7628, 0.8441], ["O", 0.666, 0.0738, 0.5899], ["Zr", 0.906, 0.0957, 0.5553], ["Hf", 0.5356, 0.6789, 0.7501], ["O", 0.3979, 0.0509, 0.7165], ["Zr", 0.6661, 0.6406, 0.9189], ["Hf", 0.7253, 0.5702, 0.6406]]}, "structure_after_r2scan": {"lattice_angstrom": [[10.88, 0.0, 0.0], [0.0, 10.88, 0.0], [0.0, 0.0, 29.478]], "sites_fractional": [["Si", 0.9682, 0.9696, 0.4578], ["Si", 0.2808, 0.2728, 0.4631], ["Si", 0.0123, 0.5311, 0.4634], ["Si", 0.2338, 0.7189, 0.4609], ["Si", 0.5155, 0.027, 0.4567], ["Si", 0.7348, 0.2191, 0.4672], ["Si", 0.482, 0.4882, 0.4614], ["Si", 0.7447, 0.7821, 0.461], ["Si", 0.1209, 0.3759, 0.4213], ["Si", 0.3734, 0.1329, 0.4133], ["Si", 0.1254, 0.8692, 0.4181], ["Si", 0.3722, 0.6195, 0.4126], ["Si", 0.6344, 0.3762, 0.4218], ["Si", 0.8699, 0.1216, 0.4147], ["Si", 0.6178, 0.8828, 0.4109], ["Si", 0.8673, 0.6342, 0.4184], ["Si", 0.0001, 0.2509, 0.3713], ["Si", 0.248, 0.9987, 0.3704], ["Si", 0.998, 0.7502, 0.3697], ["Si", 0.2447, 0.4929, 0.3691], ["Si", 0.5067, 0.2559, 0.3701], ["Si", 0.7489, 0.0016, 0.3666], ["Si", 0.4964, 0.7488, 0.3682], ["Si", 0.752, 0.5006, 0.3714], ["Si", 0.125, 0.125, 0.3229], ["Si", 0.375, 0.375, 0.3229], ["Si", 0.125, 0.625, 0.3229], ["Si", 0.375, 0.875, 0.3229], ["Si", 0.625, 0.125, 0.3229], ["Si", 0.875, 0.375, 0.3229], ["Si", 0.625, 0.625, 0.3229], ["Si", 0.875, 0.875, 0.3229], ["Si", 0.0, 0.0, 0.2768], ["Si", 0.25, 0.25, 0.2768], ["Si", 0.0, 0.5, 0.2768], ["Si", 0.25, 0.75, 0.2768], ["Si", 0.5, 0.0, 0.2768], ["Si", 0.75, 0.25, 0.2768], ["Si", 0.5, 0.5, 0.2768], ["Si", 0.75, 0.75, 0.2768], ["Si", 0.125, 0.375, 0.2307], ["Si", 0.375, 0.125, 0.2307], ["Si", 0.125, 0.875, 0.2307], ["Si", 0.375, 0.625, 0.2307], ["Si", 0.625, 0.375, 0.2307], ["Si", 0.875, 0.125, 0.2307], ["Si", 0.625, 0.875, 0.2307], ["Si", 0.875, 0.625, 0.2307], ["Si", 0.0, 0.25, 0.1845], ["Si", 0.25, 0.0, 0.1845], ["Si", 0.0, 0.75, 0.1845], ["Si", 0.25, 0.5, 0.1845], ["Si", 0.5, 0.25, 0.1845], ["Si", 0.75, 0.0, 0.1845], ["Si", 0.5, 0.75, 0.1845], ["Si", 0.75, 0.5, 0.1845], ["Si", 0.125, 0.125, 0.1384], ["Si", 0.375, 0.375, 0.1384], ["Si", 0.125, 0.625, 0.1384], ["Si", 0.375, 0.875, 0.1384], ["Si", 0.625, 0.125, 0.1384], ["Si", 0.875, 0.375, 0.1384], ["Si", 0.625, 0.625, 0.1384], ["Si", 0.875, 0.875, 0.1384], ["Si", 0.0014, 0.9992, 0.0929], ["Si", 0.2511, 0.2484, 0.0898], ["Si", 0.0022, 0.4952, 0.0913], ["Si", 0.2559, 0.7464, 0.0931], ["Si", 0.5012, 0.9982, 0.0905], ["Si", 0.7477, 0.2536, 0.0937], ["Si", 0.4998, 0.4975, 0.0905], ["Si", 0.7514, 0.7508, 0.0917], ["Si", 0.1232, 0.3693, 0.0423], ["Si", 0.3744, 0.1207, 0.0421], ["Si", 0.13, 0.8724, 0.049], ["Si", 0.3763, 0.6235, 0.0436], ["Si", 0.6272, 0.3718, 0.0437], ["Si", 0.8744, 0.1297, 0.0505], ["Si", 0.6302, 0.8749, 0.0432], ["Si", 0.8804, 0.6267, 0.0467], ["Si", 0.9974, 0.232, 0.9986], ["Si", 0.2695, 0.966, 0.9992], ["Si", 0.0272, 0.7334, 0.0026], ["Si", 0.2244, 0.5218, 0.9994], ["Si", 0.5295, 0.2178, 0.9992], ["Si", 0.7453, 0.0242, 0.0019], ["Si", 0.504, 0.7488, 0.9976], ["Si", 0.7353, 0.525, 0.0023], ["O", 0.8946, 0.5185, 0.619], ["O", 0.4303, 0.3429, 0.7641], ["O", 0.3677, 0.5894, 0.7347], ["Zr", 0.8112, 0.2926, 0.736], ["O", 0.9723, 0.3904, 0.8516], ["O", 0.8587, 0.4569, 0.7714], ["O", 0.6164, 0.1263, 0.479], ["Zr", 0.0227, 0.978, 0.9308], ["O", 0.6324, 0.1141, 0.9837], ["Zr", 0.4913, 0.0836, 0.5618], ["O", 0.3045, 0.8936, 0.8445], ["O", 0.8162, 0.9967, 0.9524], ["Hf", 0.9603, 0.0448, 0.8187], ["Hf", 0.1974, 0.2742, 0.5726], ["O", 0.2782, 0.467, 0.9519], ["O", 0.0269, 0.8877, 0.8649], ["O", 0.1022, 0.4468, 0.572], ["Hf", 0.6926, 0.9981, 0.8964], ["O", 0.333, 0.125, 0.6007], ["Zr", 0.1444, 0.3935, 0.6989], ["O", 0.6141, 0.4958, 0.7425], ["O", 0.6609, 0.9329, 0.6674], ["O", 0.1007, 0.7297, 0.5917], ["Hf", 0.3694, 0.8624, 0.9128], ["O", 0.4471, 0.8338, 0.759], ["Zr", 0.5203, 0.3794, 0.7008], ["O", 0.5125, 0.8934, 0.583], ["O", 0.9891, 0.815, 0.9585], ["O", 0.9298, 0.4841, 0.506], ["O", 0.224, 0.9685, 0.9434], ["O", 0.524, 0.4886, 0.6446], ["Zr", 0.9725, 0.1415, 0.662], ["O", 0.2468, 0.7281, 0.8988], ["Hf", 0.9903, 0.8461, 0.6225], ["O", 0.7968, 0.9666, 0.8395], ["O", 0.478, 0.271, 0.9512], ["O", 0.3239, 0.4097, 0.5821], ["O", 0.8531, 0.9091, 0.577], ["O", 0.3819, 0.867, 0.9867], ["O", 0.7215, 0.7227, 0.7808], ["O", 0.2629, 0.2114, 0.513], ["O", 0.7233, 0.1775, 0.8877], ["O", 0.8898, 0.176, 0.781], ["O", 0.7827, 0.1549, 0.6855], ["O", 0.1333, 0.0283, 0.7871], ["O", 0.505, 0.5863, 0.8097], ["Zr", 0.777, 0.8391, 0.7167], ["Hf", 0.8339, 0.777, 0.8339], ["O", 0.7734, 0.5067, 0.9487], ["O", 0.8346, 0.7594, 0.647], ["O", 0.8014, 0.232, 0.5171], ["Zr", 0.5961, 0.0666, 0.7103], ["O", 0.7151, 0.3835, 0.676], ["Hf", 0.0752, 0.929, 0.7318], ["O", 0.6264, 0.2301, 0.7486], ["O", 0.5329, 0.2684, 0.5719], ["O", 0.9255, 0.2979, 0.9564], ["O", 0.9893, 0.6702, 0.8245], ["O", 0.6426, 0.6831, 0.5942], ["O", 0.3244, 0.7614, 0.502], ["O", 0.0266, 0.2424, 0.5513], ["Hf", 0.6913, 0.864, 0.6058], ["Zr", 0.2028, 0.6729, 0.7137], ["O", 0.6561, 0.6957, 0.6962], ["O", 0.6517, 0.7668, 0.5043], ["Zr", 0.3042, 0.1515, 0.668], ["O", 0.7358, 0.8065, 0.8949], ["O", 0.122, 0.8107, 0.6791], ["O", 0.9755, 0.1251, 0.8816], ["O", 0.1271, 0.6227, 0.481], ["Hf", 0.2106, 0.5835, 0.5924], ["O", 0.1211, 0.6248, 0.9861], ["Zr", 0.4985, 0.4635, 0.5763], ["O", 0.0258, 0.033, 0.6084], ["Zr", 0.4831, 0.753, 0.5365], ["O", 0.3869, 0.6383, 0.5799], ["O", 0.9295, 0.9546, 0.6863], ["O", 0.5372, 0.52, 0.9019], ["O", 0.3935, 0.3517, 0.8486], ["O", 0.2038, 0.5801, 0.8224], ["O", 0.6881, 0.9622, 0.7517], ["Hf", 0.5258, 0.2509, 0.8096], ["O", 0.2044, 0.5475, 0.6588], ["O", 0.8574, 0.8759, 0.4745], ["O", 0.5172, 0.5494, 0.5115], ["O", 0.9794, 0.3034, 0.7027], ["O", 0.0697, 0.5661, 0.7313], ["Zr", 0.6824, 0.255, 0.62], ["O", 0.6706, 0.3508, 0.8299], ["Zr", 0.4122, 0.4033, 0.9145], ["Zr", 0.872, 0.2835, 0.8929], ["O", 0.5161, 0.9693, 0.8974], ["O", 0.1411, 0.2558, 0.6412], ["O", 0.0623, 0.1098, 0.9764], ["O", 0.8678, 0.2319, 0.6087], ["O", 0.4591, 0.9778, 0.5052], ["O", 0.4625, 0.0837, 0.8074], ["Zr", 0.3462, 0.4832, 0.7973], ["O", 0.7666, 0.6053, 0.8583], ["O", 0.1923, 0.8029, 0.7661], ["O", 0.9267, 0.881, 0.7717], ["O", 0.5314, 0.2092, 0.6637], ["O", 0.1419, 0.0764, 0.6958], ["Zr", 0.6997, 0.5139, 0.8054], ["O", 0.7006, 0.4269, 0.5866], ["O", 0.3808, 0.3824, 0.4744], ["O", 0.6322, 0.6377, 0.9916], ["O", 0.011, 0.0314, 0.5053], ["O", 0.1754, 0.3914, 0.7682], ["O", 0.5053, 0.7447, 0.9398], ["Hf", 0.0319, 0.4952, 0.8014], ["Zr", 0.9144, 0.4017, 0.5659], ["Zr", 0.342, 0.9659, 0.7836], ["O", 0.3219, 0.3249, 0.6897], ["Hf", 0.1612, 0.7614, 0.8427], ["O", 0.6676, 0.0734, 0.5882], ["Zr", 0.9062, 0.0935, 0.554], ["Hf", 0.5365, 0.6796, 0.749], ["O", 0.4004, 0.0498, 0.7149], ["Zr", 0.6657, 0.6399, 0.9184], ["Hf", 0.7282, 0.5685, 0.6393]]}, "definitions": "The barrier for holes is the channel's valence edge less the insulator's, and that for electrons is the insulator's conduction edge less the channel's. By our own rule, the glass's valence edge passes over one filled level for every 20 anions, which in oxides usually puts it 0.2 to 0.7 eV under the highest, and with nitrogen can put it further. Its conduction edge passes over up to as many empty levels that are spread over fewer than ten atoms.", "run_times": ["r²SCAN and HSE06 on the channel's crystal in our DFT code (8 atoms): 26 s on 16 vCPUs (Intel Xeon).", "melt, quench and vibrations of the glass with PET-MAD, 6 runs (99 atoms): 1,718 to 1,877 s each on 4 vCPUs (AMD EPYC).", "r²SCAN relaxation of the glass in our DFT code, 6 runs (99 atoms): 141 to 843 s each on 16 vCPUs (AMD EPYC, Intel Xeon).", "levels of the glass in our DFT code, once with HSE06 and twice with dielectric-dependent PBE0, 6 runs (99 atoms): 269 to 452 s each on 16 vCPUs (AMD EPYC).", "melt and quench of the insulator on the channel with PET-MAD, 10 runs (209 atoms): 572 to 1,321 s each on 16 vCPUs (AMD EPYC, Intel Xeon).", "r²SCAN relaxation of the stack in our DFT code, 10 runs (209 atoms): 107 to 210 s each on 16 vCPUs (AMD EPYC, Intel Xeon)."]}